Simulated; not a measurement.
{"formula": "Ta2RuPtSn2", "space_group": "I-42d", "property": "point defect", "of": {"defect": "interstitial H"}, "method": {"name": "r²SCAN supercell at one k-point, searched from several starting structures in PBEsol, corrected for its size, and set against HSE06's band edges", "program": "VASP 6.6.1, with our DFT code for the band edges and the permittivity, and pydefect 0.10.1 for the correction", "known_error": "Hydrogen's levels were 0.07 eV from measured ones on average in eight semiconductors; formation energies were 0.5 eV off for Schottky and Frenkel pairs, nearly all in halides, and a like calculation of neutral oxygen vacancies was 0.8 eV off."}, "notes": ["Charges from +1 to −1 were calculated, in a supercell of 60 atoms whose images lie 11.6 Å apart. There, at one mean-value k-point, away from Γ, VASP relaxed 13 defect structures with PBEsol, and then, with r²SCAN, the best at each charge that the defect held. A relaxation stops, often at its first step in the second functional, once it is predicted to gain under 4 meV more in the first or 8 meV in the second, and that gain is counted. One that runs out of steps may have up to 50 meV left. The size correction (after Kumagai and Oba) uses a static permittivity of 27 to 28 by axis.", "H₂ is taken as no richer than at 1000 K and 1 bar, and all else is at 0 K.", "Only its likeliest places were calculated, so a lower one may have been missed. Only the nearest neighbours are listed, so longer bonds may be left out.", "The remaining notes are on the crystal's structure and ground state.", "In an intermetallic compound, boride, carbide or silicide of a transition metal, the gap in r²SCAN can be too wide as well as too narrow."], "values": {"host_band_gap_eV": 1.44, "stable_charges": [1, -1], "transition_levels": [{"charges": "+1/-1", "above_valence_band_eV": 1.25, "below_conduction_band_eV": 0.2}], "formation_energy_with_fermi_level_at_valence_band_top_eV": {"+1": 0.36, "-1": 2.86}, "formation_energy_with_fermi_level_in_mid_gap_eV": 1.08, "growth_for_these_energies": {"favours_the_defect": "most", "chemical_potentials_from_elements_at_0_K_eV": {"H": -0.71}, "in_equilibrium_with": ["H₂ gas at 1000 K and 1 bar"]}}, "structure": {"cell": {"a": 6.205, "c": 12.374}, "sites": [["Ta", "8d", 0.2424, 0.25, 0.125], ["Ru", "4a", 0, 0, 0], ["Pt", "4b", 0, 0, 0.5], ["Sn", "8d", 0.7547, 0.25, 0.125]], "relaxed_in": "r²SCAN", "starting_structure": "a calculated one from the Open Quantum Materials Database"}, "ground_state": {"method": "r²SCAN", "program": "our DFT code", "energy_above_hull_meV_per_atom": 0, "magnetic_order": "none"}, "notes_on_the_results": {"notes": ["Aligned by the mean electrostatic potential, HSE06's valence-band top lies 0.24 eV below r²SCAN's, and its conduction-band bottom 0.15 eV above r²SCAN's, whose gap is 1.05 eV with the supercell's settings. These values leave out spin–orbit coupling, which narrows the ground state's gap by 0.05 eV. Unless it is said below, a deep level stays put while those edges move, so its depth changes by that edge's shift.", "The level (+1/−1) takes more than one electron at once (negative U), and there the charge 0 lies 0.19 eV higher by a hydrogen-like estimate.", "At a charge of +1, it has 1 Ru at 1.67 Å. At a charge of −1, it has 1 Ta at 1.79 Å."]}, "run_times": {"this_property": ["Our DFT code, r²SCAN single point (12 atoms, 36 k-points): 12 s on 4 vCPUs (Intel Xeon).", "Our DFT code, HSE06 single point with band energies (12 atoms, 75 k-points, bands at 4 k-points): 81 s on 16 vCPUs (AMD EPYC).", "Our DFT code, r²SCAN single point with band energies (12 atoms, 75 k-points, bands at 4 k-points): 10 s on 4 vCPUs (Intel Xeon).", "Our DFT code, r²SCAN DFPT Γ-point phonons, permittivity and Born charges with their ground state (12 atoms, 5×5×5 k-mesh, further k-points of its own for the field's response): 80 s on 16 vCPUs (AMD EPYC).", "pydefect, finite-size charge corrections, 13 runs: 2 to 3 s each on 4 vCPUs (AMD EPYC), summing to 28 s.", "Its runs, timed or not, include those on the perfect crystal, and any on an element, but not those behind its hull of competing phases."]}}